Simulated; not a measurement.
{"series": "Permittivity and gap: perovskite AZrO₃, as a (110) film at −2% biaxial strain", "what_changes": "A", "about": "These values are gathered from the members' own records, and the series may have further members that aren't given here. A pair of members is compared in the methods that have both. The methods disagree on it if two put it in opposite orders, each by more than any stated margin, and it's otherwise too close to tell if one is within that margin. Signs are counted likewise. A percentage is null where the mean size is within the margin. Agreement between methods doesn't show that they're right.", "quantities": [{"quantity": "1000 over the static permittivity normal to the film", "methods_and_checks": ["DFT in VASP at 0 K, in small ordered cells, from structures that the learned potential PET-MAD proposed. Each functional has its own relaxations. A ferroelectric cell's permittivity is that of one frozen domain. So a dopant or strain that makes it more polar can lower it here, and yet raise it at room temperature, by bringing the Curie point nearer. No such permittivity has a check against measurements. Of the checks against measurements that bear on such cells, r²SCAN+rVV10 passed 2 and missed 1, as the members' records say."], "members": [{"member": "Ba", "r²SCAN+rVV10": 23.1, "PBEsol": 21.7, "LDA": 24.7}, {"member": "Ca", "r²SCAN+rVV10": 34.1, "PBEsol": 32.0, "LDA": 35.3}, {"member": "Sr", "r²SCAN+rVV10": 29.2, "PBEsol": 27.7, "LDA": 31.3}], "agreement": {"margin": 0.5, "all methods": {"on_each_member's_sign": {"agree": 3, "disagree": 0}, "on_each_pair's_order": {"agree": 3, "disagree": 0}}, "PBEsol against r²SCAN+rVV10": {"on_each_member's_sign": {"agree": 3, "disagree": 0}, "on_each_pair's_order": {"agree": 3, "disagree": 0}, "mean_difference": -1.67, "mean_absolute_difference_as_percent_of_the_mean_size": 5.8, "mean_absolute_difference_in_changes_between_members_as_percent_of_their_mean_size": 6.4}, "LDA against r²SCAN+rVV10": {"on_each_member's_sign": {"agree": 3, "disagree": 0}, "on_each_pair's_order": {"agree": 3, "disagree": 0}, "mean_difference": 1.63, "mean_absolute_difference_as_percent_of_the_mean_size": 5.7, "mean_absolute_difference_in_changes_between_members_as_percent_of_their_mean_size": 8.2}}}, {"quantity": "1000 over the mean static permittivity", "methods_and_checks": ["DFT in VASP at 0 K, in small ordered cells, from structures that the learned potential PET-MAD proposed. Each functional has its own relaxations. A ferroelectric cell's permittivity is that of one frozen domain. So a dopant or strain that makes it more polar can lower it here, and yet raise it at room temperature, by bringing the Curie point nearer. No such permittivity has a check against measurements. Of the checks against measurements that bear on such cells, r²SCAN+rVV10 passed 2 and missed 1, as the members' records say."], "members": [{"member": "Ba", "r²SCAN+rVV10": 25.4, "PBEsol": 22.6, "LDA": 24.5}, {"member": "Ca", "r²SCAN+rVV10": 32.5, "PBEsol": 30.0, "LDA": 32.5}, {"member": "Sr", "r²SCAN+rVV10": 34.0, "PBEsol": 31.8, "LDA": 34.8}], "agreement": {"margin": 0.5, "all methods": {"on_each_member's_sign": {"agree": 3, "disagree": 0}, "on_each_pair's_order": {"agree": 3, "disagree": 0}}, "PBEsol against r²SCAN+rVV10": {"on_each_member's_sign": {"agree": 3, "disagree": 0}, "on_each_pair's_order": {"agree": 3, "disagree": 0}, "mean_difference": -2.5, "mean_absolute_difference_as_percent_of_the_mean_size": 8.2, "mean_absolute_difference_in_changes_between_members_as_percent_of_their_mean_size": 7.0}, "LDA against r²SCAN+rVV10": {"on_each_member's_sign": {"agree": 3, "disagree": 0}, "on_each_pair's_order": {"agree": 3, "disagree": 0}, "mean_difference": -0.0333, "mean_absolute_difference_as_percent_of_the_mean_size": 1.8, "mean_absolute_difference_in_changes_between_members_as_percent_of_their_mean_size": 19.8}}}, {"quantity": "the permittivity between fields of ±1 MV/cm normal to the film", "methods_and_checks": ["DFT in VASP at 0 K, in small ordered cells, from structures that the learned potential PET-MAD proposed. Each functional has its own relaxations. For such cells it has no check against measurements."], "members": [{"member": "Ba", "r²SCAN+rVV10": 43.2, "PBEsol": 46.0, "LDA": 40.3}, {"member": "Ca", "r²SCAN+rVV10": 29.2, "PBEsol": 31.2, "LDA": 28.3}, {"member": "Sr", "r²SCAN+rVV10": 34.0, "PBEsol": 36.0, "LDA": 31.8}], "agreement": {"margin": 1.2, "all methods": {"on_each_member's_sign": {"agree": 3, "disagree": 0}, "on_each_pair's_order": {"agree": 3, "disagree": 0}}, "PBEsol against r²SCAN+rVV10": {"on_each_member's_sign": {"agree": 3, "disagree": 0}, "on_each_pair's_order": {"agree": 3, "disagree": 0}, "mean_difference": 2.27, "mean_absolute_difference_as_percent_of_the_mean_size": 6.4, "mean_absolute_difference_in_changes_between_members_as_percent_of_their_mean_size": 5.7}, "LDA against r²SCAN+rVV10": {"on_each_member's_sign": {"agree": 3, "disagree": 0}, "on_each_pair's_order": {"agree": 3, "disagree": 0}, "mean_difference": -2.0, "mean_absolute_difference_as_percent_of_the_mean_size": 5.6, "mean_absolute_difference_in_changes_between_members_as_percent_of_their_mean_size": 14.3}}}, {"quantity": "the gap, in eV", "methods_and_checks": ["DFT in VASP at 0 K, in small ordered cells, from structures that the learned potential PET-MAD proposed. Each functional has its own relaxations, but for the hybrids and any G₀W₀, which are on the r²SCAN+rVV10 structures. Of the checks against measurements that bear on such cells, HSE06 passed 1 and missed none, as the members' records say."], "members": [{"member": "Ba", "r²SCAN+rVV10": 3.79, "PBEsol": 3.28, "LDA": 3.31, "HSE06": 4.8, "dielectric-dependent hybrid": 5.11}, {"member": "Ca", "r²SCAN+rVV10": 4.56, "PBEsol": 3.99, "LDA": 4.0, "HSE06": 5.66, "dielectric-dependent hybrid": 6.06}, {"member": "Sr", "r²SCAN+rVV10": 4.4, "PBEsol": 3.84, "LDA": 3.86, "HSE06": 5.48, "dielectric-dependent hybrid": 5.9}], "agreement": {"margin": 0.02, "all methods": {"on_each_member's_sign": {"agree": 3, "disagree": 0}, "on_each_pair's_order": {"agree": 3, "disagree": 0}}, "PBEsol against r²SCAN+rVV10": {"on_each_member's_sign": {"agree": 3, "disagree": 0}, "on_each_pair's_order": {"agree": 3, "disagree": 0}, "mean_difference": -0.547, "mean_absolute_difference_as_percent_of_the_mean_size": 12.9, "mean_absolute_difference_in_changes_between_members_as_percent_of_their_mean_size": 7.8}, "LDA against r²SCAN+rVV10": {"on_each_member's_sign": {"agree": 3, "disagree": 0}, "on_each_pair's_order": {"agree": 3, "disagree": 0}, "mean_difference": -0.527, "mean_absolute_difference_as_percent_of_the_mean_size": 12.4, "mean_absolute_difference_in_changes_between_members_as_percent_of_their_mean_size": 10.4}, "HSE06 against r²SCAN+rVV10": {"on_each_member's_sign": {"agree": 3, "disagree": 0}, "on_each_pair's_order": {"agree": 3, "disagree": 0}, "mean_difference": 1.06, "mean_absolute_difference_as_percent_of_the_mean_size": 25.0, "mean_absolute_difference_in_changes_between_members_as_percent_of_their_mean_size": 11.7}, "dielectric-dependent hybrid against r²SCAN+rVV10": {"on_each_member's_sign": {"agree": 3, "disagree": 0}, "on_each_pair's_order": {"agree": 3, "disagree": 0}, "mean_difference": 1.44, "mean_absolute_difference_as_percent_of_the_mean_size": 33.9, "mean_absolute_difference_in_changes_between_members_as_percent_of_their_mean_size": 23.4}}}]}